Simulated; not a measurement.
{"formula": "Li3Tm2ScSe6", "space_group": "C2/m", "property": "relaxed structure and formation energy", "method": {"name": "r²SCAN", "program": "our DFT code", "known_error": "On compounds of trivalent lanthanides with 4f in the core in our tests, it missed measured volumes by 1.5% and five formation enthalpies by 0.1 eV per atom on average. Its competing phases and elements may have used any of our builds. Put on one zero, their energies agreed within 0.13 meV per atom in nine of ten, but about one magnetic run in fifty ended in another state."}, "notes": ["A learned potential took the relaxation's first steps, and DFT finished it. No distortion of lower symmetry was looked for, except any that an order of spins or orbitals brings, so the crystal may be unstable against one.", "The hull is built from a list of measured and predicted phases of these elements, in the same method. Most of those were relaxed by a learned potential and then loosely by DFT, which in a few left the potential's cell as it was.", "A label such as Li1 counts that element's sites, in the structure's order.", "The formation energy is relative to bcc Li, hcp Tm (taken without spin, though weak 5d moments would lower that metal by about 25 meV per atom in r²SCAN with 4f frozen), hcp Sc (ferromagnetic in r²SCAN, unlike the real metal; the moments lower that metal by about 40 meV per Sc atom) and trigonal Se.", "Our list of phases has no other structure of this formula, so none was compared.", "Tm is calculated as trivalent, with its 4f electrons held in the core, so their moment and levels are left out. Its PAW file is pslibrary's, regenerated with an added f projector that was set by agreement with VASP.", "Holding 4f in the core leaves false steps in formation energy from one lanthanide to the next. The energy above the hull mostly cancels these steps. A frozen 4f shell overstates the lanthanides' contraction. In our r²SCAN tests against measured cells, insulators' volumes were typically 2% too large with Pr or Nd and 1 to 2% too small with Dy to Tm, against 0.5% too large with Y, La or Lu. Tm's empty 4f level may really lie below the conduction band, and narrow the gap.", "The gap in r²SCAN is typically 20 to 30% too narrow, by our tests."], "values": {"formation_energy_eV_per_atom": -1.914, "energy_above_hull_meV_per_atom": 3, "band_gap_eV": 1.85, "gap_is_direct": false, "least_direct_gap_eV": 2.37, "density_g_per_cm3": 5.56, "volume_Å3_per_atom": 21.83, "magnetic_order_without_4f_moments": "none", "dimensions_of_bonding": 3, "is_polar": false, "nearest_neighbours_Å": {"Sc–Se": 2.73, "Li–Se": 2.78, "Tm–Se": 2.8}, "neighbours": {"Li1": "6 Se (4 at 2.79 and 2 at 2.86 Å) [LiSe₆ octahedron]", "Li2": "6 Se (4 at 2.78 and 2 at 2.87 Å) [LiSe₆ octahedron]", "Tm": "6 Se (2 at 2.80 and 4 at 2.81 Å) [TmSe₆ octahedron]", "Sc": "6 Se at 2.73 Å [ScSe₆ octahedron]", "Se1": "1 Sc at 2.73 Å, 3 Li (2 at 2.78 and 1 at 2.86 Å) and 2 Tm at 2.80 Å", "Se2": "1 Sc at 2.73 Å, 3 Li (1 at 2.78, 1 at 2.79 and 1 at 2.87 Å) and 2 Tm at 2.81 Å"}, "shortest_distances_of_other_pairs_Å": {"Li–Li": 3.91, "Li–Sc": 3.94, "Li–Tm": 3.95, "Tm–Tm": 3.95, "Tm–Sc": 3.95}, "lowest_mixture_of_other_formulas": [{"formula": "LiTmSe2", "space_group": "R-3m", "share_of_atoms": 0.667, "formation_energy_eV_per_atom": -1.961, "structure_is_by_analogy": true}, {"formula": "LiScSe2", "space_group": "R-3m", "share_of_atoms": 0.333, "formation_energy_eV_per_atom": -1.831, "structure_is_by_analogy": true}], "energy_above_that_mixture_meV_per_atom": 3}, "structure": {"cell": {"a": 6.852, "b": 11.87, "c": 6.835, "beta": 109.5}, "sites": [["Li", "2a", 0, 0, 0], ["Li", "4g", 0, 0.3351, 0], ["Tm", "4h", 0, 0.1668, 0.5], ["Sc", "2d", 0, 0.5, 0.5], ["Se", "4i", 0.2568, 0, 0.745], ["Se", "8j", 0.2445, 0.3375, 0.7465]], "relaxed_in": "r²SCAN", "before_relaxation": {"source": "a calculated one from the Alexandria database", "space_group": "C2/m", "cell": {"a": 6.877, "b": 11.913, "c": 6.853, "beta": 109.55}, "sites": [["Li", "2a", 0, 0, 0], ["Li", "4g", 0, 0.3336, 0], ["Tm", "4h", 0, 0.1667, 0.5], ["Sc", "2d", 0, 0.5, 0.5], ["Se", "4i", 0.2582, 0, 0.7469], ["Se", "8j", 0.245, 0.3378, 0.7484]]}}, "notes_on_the_results": {"notes": ["Through its 6 Se, each Li shares edges with 6 Li, 4 Tm and 2 Sc, and corners with 4 Tm and 2 Sc. Through its 6 Se, Tm shares edges with 6 Li, 3 Tm and 3 Sc, and corners with 6 Li. Through its 6 Se, Sc shares edges with 6 Li and 6 Tm, and corners with 6 Li.", "No moments survive from a start with parallel spins.", "The band gap is indirect, from a point near k = (0, 0.22, 0) to the zone-boundary point k = (0, 1, 0). The least direct gap lies at a point near k = (0, 0.76, 0). Here k is in the reciprocal axes of the conventional cell."]}, "run_times": {"relaxation_and_ground_state": ["The learned potential PET-OMat, first guess at the structure, which DFT may not use (12 atoms): 7 s on 4 vCPUs (Intel Xeon).", "Our DFT code, r²SCAN single point, 2 runs (12 atoms): 21 s (36 k-points, spin-polarised) and 36 s (180 k-points) on 4 vCPUs (Intel Xeon).", "Our DFT code, r²SCAN relaxation (12 atoms, 36 k-points, 5 steps): 19 s on 4 vCPUs (Intel Xeon).", "Our DFT code, r²SCAN single point with band energies (12 atoms, 36 k-points, bands at 69 k-points): 11 s on 16 vCPUs (Intel Xeon).", "Our DFT code, r²SCAN single point with band energies (12 atoms, 36 k-points, bands at 33 k-points): 18 s on 4 vCPUs (Intel Xeon).", "Together these used 9.7 vCPU-minutes."]}}